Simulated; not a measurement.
{"material": "amorphous SiO₂/largely crystalline HfO₂ with an oxide layer of 50% Hg and 50% Mo", "family": "dipole layers between amorphous silica and largely crystalline hafnia", "design": {"dopant": "Mo", "codopant": "Hg", "share": 50}, "added_cations_1e14_per_cm2": {"Hg": 3.63, "Mo": 3.63}, "method": "Learned potentials made this structure. NEP89 quenched the two films, and PET-MAD relaxed them, and then, with every mass set to 25 u, melted the middle of the stack at 5000 K, held it at 3200 K for 4.5 ps, cooled it to 1400 K in 9 ps and then to 100 K, and relaxed it. r²SCAN at 500 eV (PAW, Γ point, dipole correction) then relaxed it for up to 12 steps, towards 0.12 eV/Å. Atoms tagged 0 stayed where the potentials put them, and those tagged 2 moved as one body. The undoped stacks' and crystalline oxides' values were calculated beforehand in the DFT code, with the same PAW files. A threshold shift is the vacuum step of a blank, which is the same stack with a layer of HfO₂, less this stack's.", "check_against_measurements": "This method missed its check: for six elements, differences between mean shifts were 0.32 V off, where 0.25 was allowed and predicting no change gives 0.44. That supports a large change's direction, and not its size. The other quantities are unchecked. No measured shift was compared for Hg. No measured shift was compared for Mo.", "limits": "There is no silicon channel, gate metal or fixed charge, and the layer was put at the interface by hand. The potentials have no explicit long-range electrostatics. PET-MAD's energies favour large dipoles more than r²SCAN's do, so it probably exaggerates differences between layers. The slab's free faces can set its gap. The melt's height is fixed by an assumed volume for each oxide, which the added thickness mostly repeats.", "note": "This is one small glass. Its step scatters from glass to glass by 0.6 to 1.2 V, depending on the layer, so only the mean of many is a prediction. A state's shares are as the DFT code divides it among the atoms, and another division would give other shares.", "zero_of_the_shifts": "The blank only adds HfO₂ to HfO₂, which should shift nothing, yet its vacuum step lies 0.26 ± 0.05 V from that of the stack with no layer, for an unknown cause. So the zero of these shifts is unsure by about that much, and those from the blank were mostly more negative than the measured ones.", "threshold_shift_of_all_cells_V": {"mean": -0.669, "standard_error": 0.073, "cells": 98, "mean_from_the_stack_with_no_layer": -0.416}, "r2SCAN": {"vacuum_step_hafnia_less_silica_eV": -1.124, "slab_gap_eV": 1.675, "highest_filled_state_shares": {"Si": 0.02, "O": 0.91, "Hf": 0.01, "Hg": 0.04, "Mo": 0.0}, "lowest_empty_state_shares": {"Si": 0.01, "O": 0.4, "Hf": 0.02, "Hg": 0.18, "Mo": 0.39}, "threshold_shift_V": -0.57, "largest_force_left_eV_per_angstrom": 2.016, "dopants": {"Hg": {"effective_coordination_number": 2.18, "oxygen_bond_angstrom": 2.022, "share_of_its_oxygens_on_Si": 0.44, "share_of_its_oxygens_on_Hf": 0.33}, "Mo": {"effective_coordination_number": 4.16, "oxygen_bond_angstrom": 1.811, "share_of_its_oxygens_on_Si": 0.58, "share_of_its_oxygens_on_Hf": 0.16}}, "Si_O_Si_bridges": 38, "oxygens_on_one_Si": 20, "O_O_bonds": 0}, "structure_from_the_learned_potentials": {"cell_angstrom": [10.5, 10.5, 30.0], "elements": "Si O O O O O Si O O O O O Si Si O Si O O O Si O O O Si O Si Si Si O O Si Si O Si Si Si O O O Si Si O Si O O Si O O O O O Si O Si O O O O Si O Si O Si O O O O O O O O O O O O O O O Hf Hf O O O O O Hf Hf Hf Hf O O O O O O O Hf O Hf Hf O Hf O Hf Hf O O O O O Hf O O O O O O Hf O O O Hf O O Hf Hf O Hf O O Hf O Hf Hf O Hf O O O O O O Hf Hf Hg O Mo Hg O O O O O O Mo O Mo O Mo O O O O O O Hg Hg O", "tags": "110111110011111110000100100001110110001000001000001010101010001011100111111222121221212111212211212222212221112112122112121111122212212211122211111111111111111111111111", "positions_angstrom": [[0.465, 3.724, 10.443], [0.992, 4.682, 9.2], [5.498, 1.942, 7.825], [7.257, 8.906, 11.663], [3.425, 2.932, 14.402], [1.354, 0.174, 18.969], [1.894, 6.055, 9.24], [3.673, 3.644, 19.172], [8.62, 5.064, 6.725], [3.021, 6.167, 8.031], [2.376, 10.107, 10.744], [3.599, 1.261, 12.506], [5.776, 8.656, 10.986], [4.53, 1.942, 13.661], [4.311, 4.222, 11.432], [6.941, 7.828, 15.538], [6.985, 4.483, 11.33], [2.45, 4.68, 5.822], [6.457, 4.384, 8.054], [3.416, 8.642, 6.286], [3.221, 0.674, 7.465], [8.172, 5.825, 9.369], [1.993, 8.897, 7.082], [6.089, 3.212, 7.003], [9.586, 4.29, 11.002], [8.752, 9.887, 7.347], [2.376, 6.126, 6.516], [6.188, 8.374, 7.837], [5.011, 3.895, 5.999], [3.841, 1.574, 9.92], [2.896, 4.925, 11.721], [3.687, 0.469, 11.114], [9.232, 0.253, 6.048], [8.332, 5.318, 10.951], [6.145, 3.25, 17.255], [0.744, 7.982, 7.609], [3.233, 3.182, 7.818], [9.786, 8.64, 7.52], [0.979, 7.416, 9.118], [7.53, 5.58, 7.841], [8.826, 3.444, 6.626], [0.48, 1.343, 7.665], [0.002, 1.269, 6.106], [3.533, 9.895, 5.256], [2.636, 6.111, 10.639], [3.462, 3.5, 6.218], [7.404, 2.807, 6.155], [4.726, 8.61, 7.219], [8.807, 0.345, 8.666], [3.287, 2.171, 5.312], [5.57, 5.464, 13.379], [3.953, 1.818, 8.367], [3.408, 8.48, 13.402], [2.821, 0.724, 5.859], [5.74, 2.819, 13.03], [9.991, 2.781, 5.698], [5.106, 0.89, 14.71], [9.069, 2.975, 8.168], [5.709, 4.291, 12.311], [6.768, 6.92, 7.419], [9.789, 1.638, 8.725], [0.836, 6.633, 6.678], [0.955, 5.94, 16.751], [7.237, 9.408, 7.173], [5.017, 10.069, 11.111], [0.096, 2.154, 10.057], [9.496, 1.974, 16.615], [3.229, 7.18, 5.605], [1.272, 0.677, 5.344], [8.714, 6.42, 12.108], [6.583, 1.74, 17.621], [6.106, 8.437, 9.423], [1.204, 3.568, 19.077], [10.138, 4.957, 16.923], [6.275, 3.962, 18.765], [10.078, 5.384, 24.695], [2.021, 5.39, 24.734], [7.59, 3.642, 22.926], [2.627, 9.069, 19.147], [0.873, 0.134, 24.315], [6.307, 8.092, 14.017], [10.116, 3.634, 22.738], [2.023, 8.883, 24.734], [4.763, 3.645, 16.567], [4.823, 5.396, 24.676], [10.31, 0.011, 20.499], [3.454, 8.889, 23.2], [10.311, 3.599, 20.603], [2.421, 1.89, 19.433], [6.126, 8.908, 20.537], [4.825, 1.895, 24.678], [3.625, 8.891, 21.015], [10.115, 7.136, 22.738], [4.864, 7.141, 22.718], [7.452, 3.859, 16.422], [8.944, 1.936, 21.1], [8.706, 5.392, 23.222], [6.158, 6.765, 18.848], [8.706, 1.892, 23.222], [0.874, 7.136, 24.317], [7.592, 7.144, 22.927], [6.114, 0.144, 24.31], [4.823, 8.893, 24.674], [2.378, 5.295, 19.328], [0.875, 3.635, 24.317], [2.335, 0.136, 22.916], [4.863, 3.639, 22.722], [2.429, 5.05, 16.944], [8.914, 5.336, 21.125], [1.185, 6.722, 18.157], [6.116, 3.643, 24.309], [8.46, 8.223, 15.059], [6.249, 5.371, 20.929], [7.263, 5.394, 24.739], [3.472, 8.768, 17.269], [2.338, 3.639, 22.92], [10.079, 8.892, 24.694], [7.877, 1.842, 19.202], [0.843, 6.602, 15.291], [2.025, 1.885, 24.734], [9.015, 0.295, 19.062], [6.116, 7.143, 24.307], [8.934, 6.881, 19.039], [0.947, 1.817, 20.85], [5.117, 7.151, 20.587], [4.998, 7.255, 17.265], [3.715, 1.937, 21.104], [3.455, 1.888, 23.202], [7.266, 1.895, 24.744], [7.588, 0.145, 22.928], [5.07, 3.657, 20.579], [7.263, 8.895, 24.74], [3.454, 5.391, 23.202], [5.139, 0.072, 20.678], [2.335, 7.139, 22.915], [8.706, 8.894, 23.221], [9.093, 8.896, 21.171], [2.939, 5.781, 13.104], [3.88, 0.225, 19.15], [4.862, 0.142, 22.721], [10.083, 1.886, 24.691], [10.114, 0.132, 22.735], [10.105, 7.186, 20.556], [7.681, 5.436, 19.438], [4.118, 10.19, 15.958], [0.967, 8.646, 20.284], [2.802, 3.318, 16.099], [10.049, 6.229, 13.722], [8.848, 3.647, 19.13], [3.668, 7.056, 19.062], [6.244, 1.797, 20.453], [3.682, 5.372, 21.045], [6.122, 8.794, 16.587], [9.292, 3.686, 14.338], [4.333, 7.03, 13.56], [9.845, 8.897, 12.885], [8.079, 9.015, 13.307], [6.64, 6.433, 16.24], [9.235, 3.57, 16.043], [5.075, 7.431, 11.713], [2.743, 1.952, 17.188], [0.916, 5.504, 20.678], [7.879, 0.117, 13.7], [1.654, 3.854, 11.565], [1.14, 3.31, 15.613], [0.973, 9.48, 11.927], [0.601, 10.365, 15.725], [4.235, 6.864, 15.334]]}, "structure_after_r2SCAN": {"cell_angstrom": [10.5, 10.5, 30.0], "elements": "Si O O O O O Si O O O O O Si Si O Si O O O Si O O O Si O Si Si Si O O Si Si O Si Si Si O O O Si Si O Si O O Si O O O O O Si O Si O O O O Si O Si O Si O O O O O O O O O O O O O O O Hf Hf O O O O O Hf Hf Hf Hf O O O O O O O Hf O Hf Hf O Hf O Hf Hf O O O O O Hf O O O O O O Hf O O O Hf O O Hf Hf O Hf O O Hf O Hf Hf O Hf O O O O O O Hf Hf Hg O Mo Hg O O O O O O Mo O Mo O Mo O O O O O O Hg Hg O", "tags": "110111110011111110000100100001110110001000001000001010101010001011100111111222121221212111212211212222212221112112122112121111122212212211122211111111111111111111111111", "positions_angstrom": [[0.448, 3.725, 10.416], [0.975, 4.669, 9.177], [5.498, 1.942, 7.825], [7.088, 9.081, 11.726], [3.174, 2.974, 14.14], [0.759, -0.129, 18.478], [1.872, 6.045, 9.206], [3.203, 3.356, 18.876], [8.62, 5.064, 6.725], [3.021, 6.167, 8.031], [2.148, 10.168, 10.607], [3.419, 1.193, 12.42], [5.699, 8.652, 10.948], [4.314, 1.927, 13.534], [4.322, 4.219, 11.356], [6.764, 8.027, 15.542], [7.007, 4.431, 11.351], [2.45, 4.68, 5.822], [6.457, 4.384, 8.054], [3.416, 8.642, 6.286], [3.221, 0.674, 7.465], [8.17, 5.811, 9.354], [1.993, 8.897, 7.082], [6.089, 3.212, 7.003], [9.61, 4.342, 11.036], [8.752, 9.887, 7.347], [2.376, 6.126, 6.516], [6.188, 8.374, 7.837], [5.011, 3.895, 5.999], [3.827, 1.585, 9.921], [2.883, 4.881, 11.631], [3.509, 0.436, 11.007], [9.232, 0.253, 6.048], [8.314, 5.306, 10.896], [5.757, 3.054, 16.932], [0.744, 7.982, 7.609], [3.233, 3.182, 7.818], [9.786, 8.64, 7.52], [0.965, 7.403, 9.118], [7.53, 5.58, 7.841], [8.826, 3.444, 6.626], [0.48, 1.343, 7.665], [0.002, 1.269, 6.106], [3.533, 9.895, 5.256], [2.634, 6.091, 10.601], [3.462, 3.5, 6.218], [7.404, 2.807, 6.155], [4.726, 8.61, 7.219], [8.807, 0.345, 8.666], [3.287, 2.171, 5.312], [5.573, 5.434, 13.329], [3.953, 1.818, 8.367], [3.374, 8.442, 13.426], [2.821, 0.724, 5.859], [5.604, 2.773, 13.025], [9.991, 2.781, 5.698], [4.74, 0.876, 14.659], [9.069, 2.975, 8.168], [5.691, 4.236, 12.26], [6.768, 6.92, 7.419], [9.789, 1.638, 8.725], [0.836, 6.633, 6.678], [0.568, 5.902, 16.52], [7.237, 9.408, 7.173], [4.753, 9.93, 11.027], [0.066, 2.156, 10.073], [9.108, 1.774, 15.583], [3.229, 7.18, 5.605], [1.272, 0.677, 5.344], [8.613, 6.546, 11.942], [6.23, 1.534, 17.192], [6.131, 8.406, 9.438], [0.727, 3.318, 18.768], [9.77, 4.863, 16.497], [5.853, 3.626, 18.51], [9.556, 5.08, 24.386], [1.499, 5.086, 24.425], [7.067, 3.338, 22.617], [2.116, 8.69, 18.838], [0.351, -0.169, 24.006], [6.16, 8.201, 14.015], [9.593, 3.33, 22.429], [1.5, 8.58, 24.425], [4.362, 3.549, 16.351], [4.301, 5.092, 24.367], [9.744, -0.264, 20.216], [2.931, 8.585, 22.891], [9.84, 3.315, 20.297], [1.954, 1.634, 19.094], [5.608, 8.644, 20.252], [4.302, 1.592, 24.369], [3.116, 8.558, 20.688], [9.593, 6.832, 22.429], [4.342, 6.837, 22.409], [7.123, 3.776, 16.23], [8.438, 1.631, 20.773], [8.184, 5.088, 22.913], [5.73, 6.456, 18.633], [8.184, 1.588, 22.913], [0.351, 6.833, 24.008], [7.069, 6.84, 22.618], [5.592, -0.16, 24.001], [4.301, 8.589, 24.365], [1.935, 5.029, 19.05], [0.353, 3.332, 24.008], [1.813, -0.168, 22.607], [4.341, 3.335, 22.412], [1.968, 4.942, 16.687], [8.438, 5.043, 20.789], [0.724, 6.598, 17.997], [5.594, 3.339, 24.0], [8.21, 8.713, 15.196], [5.782, 5.047, 20.66], [6.741, 5.09, 24.43], [3.064, 8.577, 16.946], [1.816, 3.335, 22.61], [9.556, 8.588, 24.385], [7.327, 1.612, 18.945], [0.478, 6.766, 15.182], [1.503, 1.581, 24.425], [8.516, 0.088, 18.694], [5.594, 6.84, 23.998], [8.51, 6.561, 18.727], [0.451, 1.486, 20.459], [4.628, 6.844, 20.332], [4.66, 7.128, 17.019], [3.187, 1.642, 20.774], [2.932, 1.585, 22.893], [6.744, 1.591, 24.435], [7.065, -0.159, 22.619], [4.59, 3.359, 20.302], [6.741, 8.591, 24.431], [2.932, 5.087, 22.893], [4.551, -0.233, 20.396], [1.813, 6.835, 22.606], [8.183, 8.591, 22.912], [8.567, 8.602, 20.813], [2.93, 5.739, 13.025], [3.251, -0.091, 18.871], [4.34, -0.162, 22.412], [9.561, 1.582, 24.382], [9.592, -0.172, 22.426], [9.675, 6.881, 20.255], [7.226, 5.134, 19.138], [3.79, 10.075, 15.776], [0.473, 8.47, 20.046], [2.39, 3.243, 15.771], [9.879, 6.516, 13.488], [8.432, 3.328, 18.775], [3.241, 6.812, 18.716], [5.688, 1.467, 20.126], [3.208, 5.105, 20.711], [5.751, 8.829, 16.588], [8.749, 3.978, 13.947], [4.292, 6.975, 13.44], [9.629, 9.234, 12.937], [7.849, 9.336, 13.362], [6.608, 6.57, 16.178], [8.825, 3.564, 15.558], [5.053, 7.386, 11.72], [2.262, 1.821, 16.812], [0.459, 5.216, 20.386], [7.517, 0.444, 13.63], [1.653, 3.814, 11.534], [0.773, 3.286, 15.118], [0.691, 9.688, 11.791], [-0.448, 11.104, 16.94], [4.14, 6.623, 15.225]]}, "run_times": ["melt and quench of 2 cells with the learned potential PET-MAD, 64 runs (168 atoms): 3,523 to 6,731 s each on 4 vCPUs (AMD EPYC, Intel Xeon).", "r²SCAN relaxation, 121 runs (168 atoms): 166 to 1,417 s each on 16 vCPUs (AMD EPYC, Intel Xeon).", "HSE06 single point, 3 runs (168 atoms): 482 to 1,076 s each on 16 vCPUs (AMD EPYC, Intel Xeon)."]}